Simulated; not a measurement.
{"formula": "NbMnFeGe", "space_group": "F-43m", "property": "relaxed structure and formation energy", "method": {"name": "r²SCAN", "program": "dft", "known_error": "On magnetic metals in our tests, it missed measured formation enthalpies by 0.08 eV per atom and volumes by 2% on average. Its competing phases and elements may have used any of our builds. Put on one zero, their energies agreed within 0.13 meV per atom in nine of ten, but about one magnetic run in fifty ended in another state."}, "notes": ["A learned potential took the relaxation's first steps, and DFT finished it. No distortion of lower symmetry was looked for, except any that an order of spins or orbitals brings, so the crystal may be unstable against one.", "The hull is built from a list of measured and predicted phases of these elements, in the same method. Most of those were relaxed by a learned potential and then loosely by DFT, which in a few left the potential's cell as it was.", "In our tests the cohesive energies of 22 transition metals missed by 0.4 eV per atom on average, and a compound carries its elements' errors in proportion.", "The states at the Fermi level are averaged over about 0.1 eV.", "Our list of phases has no other structure of this formula, so none was compared.", "r²SCAN puts the magnetic metals Cr, Fe and Co too low in energy beside many of their compounds, so one that has been made can seem unstable, most of all where that element is among its competing phases. In our tests, the formation energies of CoSb, Co₂P, Zr₂Co, HfCo₂, FeGe, FeSi and Cr₃Si lay about 0.1 to 0.2 eV per atom above measured ones, but those of Pt's alloys with Cr or Fe (CrPt₃, FePt, FePt₃ and Fe₃Pt) lay about as far below.", "r²SCAN can give a metal moments that are too large, or that the real one lacks, and can choose the wrong order."], "caution": "Some of these results are doubtful; see the notes after them.", "structure": {"cell": {"a": 6.023}, "sites": [["Nb", "4a", 0, 0, 0], ["Mn", "4c", 0.25, 0.25, 0.25], ["Fe", "4d", 0.75, 0.75, 0.75], ["Ge", "4b", 0.5, 0.5, 0.5]], "relaxed_in": "r²SCAN", "before_relaxation": {"source": "a calculated one from the Open Quantum Materials Database", "space_group": "F-43m", "cell": {"a": 5.929}, "sites": [["Nb", "4a", 0, 0, 0], ["Mn", "4c", 0.25, 0.25, 0.25], ["Fe", "4d", 0.75, 0.75, 0.75], ["Ge", "4b", 0.5, 0.5, 0.5]]}}, "values": {"formation_energy_eV_per_atom": -0.058, "energy_above_hull_meV_per_atom": 267, "cohesive_energy_eV_per_atom": 4.61, "band_gap_eV": 0.0, "states_at_fermi_level_per_eV_per_atom": 0.38, "unenhanced_sommerfeld_coefficient_mJ_per_K2_per_mol_of_atoms": 0.89, "density_g_per_cm3": 8.4, "volume_Å3_per_atom": 13.65, "magnetic_order": "antiferromagnetic", "kind_of_order_is_decided_in_this_method": true, "net_moment_μB_per_formula_unit": 0.0, "dimensions_of_bonding": 3, "is_polar": false, "nearest_neighbours_Å": {"Fe–Ge": 2.61, "Nb–Mn": 2.61}, "neighbours": {"Nb": "4 Mn at 2.61 Å, 4 Fe at 2.61 Å and 6 Ge at 3.01 Å", "Mn": "4 Nb at 2.61 Å, 4 Ge at 2.61 Å and 6 Fe at 3.01 Å", "Fe": "4 Ge at 2.61 Å, 4 Nb at 2.61 Å and 6 Mn at 3.01 Å", "Ge": "4 Fe at 2.61 Å, 4 Mn at 2.61 Å and 6 Nb at 3.01 Å"}, "lowest_mixture_of_other_formulas": [{"formula": "NbMnGe", "space_group": "P-62m", "share_of_atoms": 0.75, "formation_energy_eV_per_atom": -0.433, "structure_is_from": "the Materials Project"}, {"formula": "Fe", "share_of_atoms": 0.25}], "energy_above_that_mixture_meV_per_atom": 267}, "notes_on_the_results": {"notes": ["The formation energy is relative to bcc Nb, antiferromagnetic δ-Mn (lower in r²SCAN than its usual form), ferromagnetic bcc Fe and diamond Ge.", "In its magnetic order, a distortion strains the crystal by up to 1.4%, which is averaged out in the structure that is given."]}, "run_times": {"relaxation_and_ground_state": ["The learned potential PET-OMat, first guess at the structure, which DFT may not use (4 atoms): 12 s on 4 vCPUs (AMD EPYC).", "r²SCAN single point, 2 runs (4 atoms, spin-polarised): 7 s (6×6×6 k-mesh) and 12 s (9×9×9 k-mesh, light settings) on 4 vCPUs (AMD EPYC).", "r²SCAN relaxation, 5 runs (4 atoms): from 7 s (9×9×9 k-mesh, 5 steps) to 14 s (16×16×16 k-mesh, 4 steps) on 4 vCPUs (AMD EPYC), summing to 60 s.", "r²SCAN relaxation, 3 runs (spin-polarised): from 10 s (4 atoms, 16×16×16 k-mesh, 4 steps) to 13 s (8 atoms, 392 k-points, 6 steps) on 16 vCPUs, summing to 35 s.", "r²SCAN single point, 8 runs (spin-polarised, light settings): from 6 s (4 atoms, 9×9×9 k-mesh) to 21 s (8 atoms, 512 k-points) on 4 vCPUs (AMD EPYC), summing to 1.8 min.", "r²SCAN single point, 3 runs (spin-polarised): from 13 s (16 atoms, 256 k-points, light settings) to 26 s (8 atoms, 2,048 k-points) on 16 vCPUs, summing to 59 s.", "r²SCAN single point with band energies (8 atoms, 2,048 k-points, bands at 207 k-points, spin-polarised): 35 s on 16 vCPUs (AMD EPYC).", "Together these used 48 vCPU-minutes."]}}